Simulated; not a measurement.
{"material": "amorphous Zr₀.₆Al₀.₄O₁.₈ on Ge", "family": "amorphous insulators on silicon, germanium and other cubic channels", "design": {"channel": "Ge", "host": "Zr", "guest": "Al", "share": 0.4, "nitrogen": 0}, "what": "one cell of amorphous Zr₀.₆Al₀.₄O₁.₈", "formula": "Al16Zr24O72", "method": "Quenched from the melt with the learned potential PET-MAD, which also gave the vibrations, and relaxed with its cell in r²SCAN (our DFT code). The gap with vibrations is from one snapshot, so its difference from the gap at rest is noisy. A gap is at Γ. It passes over one filled level for every 20 anions, and up to as many empty ones that are spread over fewer than ten atoms. The optical permittivity is from r²SCAN in VASP.", "check_against_measurements": {"summary": "This method failed its check, against internal photoemission from one group on 12 channels and photoemission from seven groups on silicon. Between channels, a change in the insulator's conduction edge over the channel's valence edge was 0.68 eV off (root mean square), where 0.5 was allowed and predicting no change gives 0.70. A change of insulator was 0.69 eV off for electrons, against 0.64, and 0.87 for holes, against 0.92. Without silica, both were about twice as far off as predicting no change. Against internal photoemission, the conduction edges of insulators other than silica lay 0.5 eV too low on silicon, on average, and 0.5 eV too high on germanium. Barriers for holes were 0.7 eV too high on average, and Al₂O₃'s and HfO₂'s on silicon 0.9 to 2.3 eV too high. Nine of the alloy channels weren't compared, SiGe among them. The channel's gap, which the barrier for electrons subtracts, is unchecked, as are the density, the permittivity and the bonds.", "properties": {}}, "caveats": ["By our own rule, a cell is partly crystallised if its cations' strongest Bragg peak is over half a perfect crystal's. Glassy ones have 0.15 to 0.4 of it, and some lie between.", "The hybrid's gaps of these glasses can miss those of real films by about 2 eV either way. Silica's is 9.9 eV against a measured 8.9 (Afanas'ev and Stesmans, 2000)."], "quench_ps": 13.8, "partly_crystallised": false, "density_g_cm3": 4.543, "optical_permittivity_zz": 3.843, "gap_ev": {"r2scan": 4.315, "hse06": 5.435, "dielectric_dependent_pbe0": 6.303, "dielectric_dependent_pbe0_with_vibrations": 5.794}, "cations": {"Al": {"anions_around": 4.562, "median_bond_angstrom": 1.798}, "Zr": {"anions_around": 6.583, "median_bond_angstrom": 2.14}}, "largest_force_left_ev_angstrom": 0.028, "structure_from_learned_potential": {"lattice_angstrom": [[11.147, 0.0, 0.0], [0.0, 11.147, 0.0], [0.0, 0.0, 11.147]], "sites_fractional": [["O", 0.9752, 0.3841, 0.316], ["Al", 0.7271, 0.5913, 0.3719], ["Al", 0.6693, 0.2689, 0.1169], ["Al", 0.5277, 0.7682, 0.3746], ["Zr", 0.6841, 0.2265, 0.7887], ["O", 0.19, 0.6631, 0.645], ["O", 0.3541, 0.3396, 0.1313], ["O", 0.4207, 0.0454, 0.5561], ["Zr", 0.7719, 0.1018, 0.4705], ["O", 0.218, 0.2775, 0.3469], ["O", 0.9236, 0.5222, 0.6344], ["Zr", 0.7285, 0.8331, 0.0411], ["Al", 0.0919, 0.6647, 0.5], ["O", 0.1617, 0.0791, 0.5683], ["O", 0.6014, 0.5067, 0.3241], ["O", 0.5069, 0.2229, 0.7477], ["O", 0.5991, 0.3879, 0.5924], ["O", 0.4105, 0.0893, 0.2751], ["O", 0.7434, 0.3192, 0.248], ["Al", 0.8548, 0.4301, 0.225], ["Zr", 0.0865, 0.9771, 0.4539], ["Zr", 0.0184, 0.4976, 0.9686], ["Al", 0.9652, 0.2731, 0.7667], ["Al", 0.3954, 0.0043, 0.411], ["O", 0.9332, 0.6944, 0.4469], ["O", 0.2978, 0.3107, 0.6104], ["Zr", 0.4429, 0.3889, 0.7049], ["O", 0.5823, 0.9137, 0.1288], ["O", 0.9051, 0.1461, 0.8336], ["Al", 0.3442, 0.5578, 0.9097], ["O", 0.0496, 0.3656, 0.8595], ["Zr", 0.2356, 0.9605, 0.1802], ["O", 0.3461, 0.3943, 0.872], ["O", 0.7704, 0.4814, 0.4768], ["O", 0.3648, 0.934, 0.0461], ["O", 0.8616, 0.448, 0.0688], ["Zr", 0.8113, 0.8012, 0.5555], ["O", 0.146, 0.6927, 0.3528], ["Zr", 0.5328, 0.0145, 0.6829], ["O", 0.103, 0.359, 0.0871], ["Zr", 0.2507, 0.2947, 0.9825], ["O", 0.82, 0.2659, 0.4728], ["Zr", 0.745, 0.488, 0.6723], ["Zr", 0.51, 0.0363, 0.9856], ["O", 0.1893, 0.1678, 0.8115], ["O", 0.8242, 0.3272, 0.7141], ["O", 0.673, 0.7274, 0.4291], ["O", 0.6878, 0.8956, 0.6546], ["Zr", 0.7028, 0.501, 0.9798], ["Zr", 0.9805, 0.7151, 0.2594], ["O", 0.1183, 0.4959, 0.4856], ["O", 0.5278, 0.9241, 0.3672], ["O", 0.1001, 0.8283, 0.5496], ["O", 0.9928, 0.1103, 0.3402], ["O", 0.3594, 0.1498, 0.9785], ["Zr", 0.1567, 0.7467, 0.9821], ["O", 0.3144, 0.5325, 0.3048], ["O", 0.6593, 0.658, 0.0505], ["O", 0.4327, 0.572, 0.0429], ["O", 0.4482, 0.3352, 0.3432], ["O", 0.4753, 0.697, 0.2406], ["O", 0.8172, 0.9963, 0.037], ["O", 0.4269, 0.5712, 0.7704], ["O", 0.1938, 0.5506, 0.9622], ["O", 0.6121, 0.1593, 0.3929], ["O", 0.0367, 0.6551, 0.101], ["O", 0.0514, 0.8976, 0.2613], ["Al", 0.877, 0.6893, 0.8059], ["Zr", 0.9036, 0.0006, 0.207], ["Zr", 0.4528, 0.7593, 0.0596], ["O", 0.3869, 0.7354, 0.4468], ["O", 0.6855, 0.1233, 0.6298], ["O", 0.8457, 0.8182, 0.1845], ["O", 0.2092, 0.1428, 0.1625], ["O", 0.9505, 0.1596, 0.1124], ["O", 0.7448, 0.2473, 0.9783], ["Al", 0.3451, 0.2338, 0.2523], ["Zr", 0.3739, 0.6791, 0.6311], ["Zr", 0.2476, 0.0116, 0.8827], ["Zr", 0.9555, 0.3996, 0.5126], ["O", 0.7182, 0.6685, 0.695], ["O", 0.8362, 0.583, 0.2612], ["O", 0.5641, 0.8352, 0.921], ["O", 0.253, 0.9484, 0.3674], ["O", 0.0303, 0.6838, 0.8612], ["O", 0.3979, 0.5122, 0.5548], ["O", 0.5855, 0.1396, 0.1299], ["O", 0.7501, 0.0234, 0.2938], ["O", 0.594, 0.4027, 0.0882], ["O", 0.8871, 0.9531, 0.4945], ["Al", 0.1858, 0.2062, 0.6538], ["Al", 0.5864, 0.0421, 0.2632], ["Al", 0.6365, 0.7917, 0.773], ["Zr", 0.6322, 0.3408, 0.4149], ["O", 0.3272, 0.7274, 0.9232], ["O", 0.167, 0.8695, 0.807], ["O", 0.4919, 0.8028, 0.6879], ["O", 0.778, 0.7921, 0.8729], ["O", 0.9323, 0.7758, 0.686], ["O", 0.0432, 0.2783, 0.6269], ["Al", 0.8629, 0.1368, 0.9807], ["Al", 0.2996, 0.6917, 0.3069], ["O", 0.6343, 0.0616, 0.8578], ["O", 0.4088, 0.994, 0.8165], ["Al", 0.0919, 0.7788, 0.7065], ["Zr", 0.4618, 0.4846, 0.2025], ["Zr", 0.0688, 0.2484, 0.2301], ["Zr", 0.2806, 0.4192, 0.4487], ["O", 0.6324, 0.4245, 0.8217], ["O", 0.2716, 0.7673, 0.1631], ["O", 0.1343, 0.9308, 0.0288], ["O", 0.8436, 0.5441, 0.8624]]}, "structure_after_r2scan": {"lattice_angstrom": [[10.935, -0.038, -0.158], [-0.038, 11.422, -0.122], [-0.158, -0.122, 11.045]], "sites_fractional": [["O", 0.9743, 0.3831, 0.3175], ["Al", 0.7245, 0.5894, 0.3739], ["Al", 0.6712, 0.2687, 0.1094], ["Al", 0.5287, 0.7752, 0.3763], ["Zr", 0.677, 0.2239, 0.7844], ["O", 0.1909, 0.6641, 0.6408], ["O", 0.3524, 0.3337, 0.1292], ["O", 0.4268, 0.0478, 0.56], ["Zr", 0.7751, 0.1074, 0.4704], ["O", 0.2195, 0.279, 0.3484], ["O", 0.9272, 0.5197, 0.6434], ["Zr", 0.7286, 0.8355, 0.0387], ["Al", 0.0956, 0.6664, 0.4946], ["O", 0.1646, 0.0832, 0.5698], ["O", 0.5975, 0.504, 0.3217], ["O", 0.5001, 0.2372, 0.7648], ["O", 0.6024, 0.3754, 0.5958], ["O", 0.4128, 0.0876, 0.2736], ["O", 0.7419, 0.3197, 0.2471], ["Al", 0.8522, 0.4311, 0.2261], ["Zr", 0.0902, 0.9755, 0.4558], ["Zr", 0.0164, 0.4972, 0.9744], ["Al", 0.9719, 0.2714, 0.7714], ["Al", 0.4024, 0.0091, 0.4123], ["O", 0.934, 0.6926, 0.4458], ["O", 0.2992, 0.3179, 0.607], ["Zr", 0.4453, 0.3963, 0.7098], ["O", 0.5801, 0.9213, 0.1258], ["O", 0.9246, 0.1424, 0.836], ["Al", 0.3381, 0.5583, 0.912], ["O", 0.0619, 0.366, 0.8646], ["Zr", 0.2344, 0.9604, 0.1803], ["O", 0.3386, 0.3994, 0.8733], ["O", 0.7704, 0.4809, 0.4772], ["O", 0.3588, 0.9325, 0.0384], ["O", 0.8573, 0.445, 0.0693], ["Zr", 0.8159, 0.8065, 0.5498], ["O", 0.1472, 0.6928, 0.3473], ["Zr", 0.5364, 0.9953, 0.6859], ["O", 0.1019, 0.3558, 0.091], ["Zr", 0.2396, 0.2956, 0.9714], ["O", 0.8228, 0.2693, 0.4807], ["Zr", 0.7465, 0.481, 0.6768], ["Zr", 0.5034, 0.0384, 0.9839], ["O", 0.1894, 0.1744, 0.8082], ["O", 0.8248, 0.326, 0.7303], ["O", 0.6741, 0.7257, 0.4295], ["O", 0.6958, 0.8865, 0.6613], ["Zr", 0.6969, 0.5117, 0.9819], ["Zr", 0.975, 0.7176, 0.2566], ["O", 0.122, 0.5003, 0.4822], ["O", 0.5347, 0.9279, 0.3703], ["O", 0.1017, 0.8301, 0.5513], ["O", 0.9941, 0.1095, 0.3443], ["O", 0.3484, 0.1467, 0.9814], ["Zr", 0.1537, 0.7499, 0.9813], ["O", 0.3166, 0.5345, 0.3001], ["O", 0.6557, 0.666, 0.0556], ["O", 0.4373, 0.5728, 0.0423], ["O", 0.4475, 0.3331, 0.3419], ["O", 0.4732, 0.7076, 0.2402], ["O", 0.8217, 0.9914, 0.0309], ["O", 0.4209, 0.5731, 0.7737], ["O", 0.192, 0.5543, 0.9776], ["O", 0.6134, 0.1621, 0.3912], ["O", 0.0226, 0.6612, 0.094], ["O", 0.0521, 0.8972, 0.2648], ["Al", 0.8779, 0.6795, 0.7993], ["Zr", 0.9062, 0.0017, 0.2072], ["Zr", 0.4534, 0.7609, 0.0581], ["O", 0.3886, 0.736, 0.4474], ["O", 0.684, 0.1146, 0.6304], ["O", 0.8384, 0.8235, 0.1925], ["O", 0.2059, 0.1382, 0.1707], ["O", 0.947, 0.1573, 0.1144], ["O", 0.7451, 0.2358, 0.9725], ["Al", 0.3425, 0.2287, 0.2491], ["Zr", 0.3762, 0.6759, 0.6296], ["Zr", 0.2392, 0.0156, 0.8805], ["Zr", 0.9608, 0.4044, 0.5144], ["O", 0.7173, 0.6576, 0.6985], ["O", 0.8328, 0.5812, 0.261], ["O", 0.5661, 0.8333, 0.9166], ["O", 0.2578, 0.9498, 0.3696], ["O", 0.0366, 0.6779, 0.8515], ["O", 0.4074, 0.5143, 0.5531], ["O", 0.5834, 0.1436, 0.1267], ["O", 0.7518, 0.0298, 0.291], ["O", 0.597, 0.401, 0.0803], ["O", 0.8863, 0.9552, 0.492], ["Al", 0.1902, 0.2125, 0.65], ["Al", 0.5869, 0.0448, 0.2585], ["Al", 0.6428, 0.7826, 0.7739], ["Zr", 0.6326, 0.3403, 0.4132], ["O", 0.3245, 0.7228, 0.922], ["O", 0.164, 0.8668, 0.8125], ["O", 0.4947, 0.8008, 0.6865], ["O", 0.7851, 0.7819, 0.8762], ["O", 0.9309, 0.7717, 0.6847], ["O", 0.0448, 0.2832, 0.6283], ["Al", 0.8648, 0.1293, 0.9758], ["Al", 0.3033, 0.6914, 0.3012], ["O", 0.6269, 0.0603, 0.8524], ["O", 0.3999, 0.9939, 0.8118], ["Al", 0.0926, 0.7753, 0.7068], ["Zr", 0.4576, 0.4758, 0.1945], ["Zr", 0.0657, 0.2477, 0.2321], ["Zr", 0.2858, 0.4222, 0.4433], ["O", 0.6272, 0.4366, 0.8219], ["O", 0.2686, 0.7701, 0.1596], ["O", 0.1236, 0.9319, 0.0315], ["O", 0.846, 0.5431, 0.869]]}, "run_times": ["r²SCAN and HSE06 on the channel's crystal in our DFT code (8 atoms): 44 s on 16 vCPUs (Intel Xeon).", "melt, quench and vibrations of the glass with PET-MAD, 6 runs (112 atoms): 2,454 to 3,212 s each on 4 vCPUs (AMD EPYC).", "r²SCAN relaxation of the glass in our DFT code, 6 runs (112 atoms): 98 to 473 s each on 16 vCPUs (AMD EPYC, Intel Xeon).", "levels of the glass in our DFT code, once with HSE06 and twice with dielectric-dependent PBE0, 6 runs (112 atoms): 279 to 484 s each on 16 vCPUs (AMD EPYC, Intel Xeon).", "melt and quench of the insulator on the channel with PET-MAD, 10 runs (230 atoms): 677 to 2,663 s each on 16 vCPUs (AMD EPYC, Intel Xeon).", "r²SCAN relaxation of the stack in our DFT code, 10 runs (230 atoms): 258 to 443 s each on 16 vCPUs (AMD EPYC, Intel Xeon)."]}